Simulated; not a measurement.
{"material": "amorphous Ta₂O₅ on monolayer MoSe₂", "family": "amorphous insulators on monolayer channels", "design": {"channel": "MoSe2", "host": "Ta", "guest": null, "share": 0.5, "nitrogen": 0}, "what": "band alignment of amorphous Ta₂O₅ and monolayer MoSe₂, as the mean of 16 stacks", "method": "A stack is periodic, with one perfect trigonal prismatic sheet of 12 formula units between the two faces of a film of the insulator. The film was melted and quenched alone by the learned potential PET-MAD, with every mass set to 25 u, and four hydrogens on each face, which extra anions balance (two H₂O in an oxide). Restraints kept it within 21 Å, the anions apart, and each hydrogen on an anion near its face. That potential, with D3's dispersion, laid the sheet on the film and set the stack's height. Then r²SCAN+rVV10 relaxed its atoms for up to about eight steps at Γ, and r²SCAN at one other k-point lined up the sheet and the film's middle by the potentials at their atoms. The insulator's edges are medians over 6 cells of the glass alone, which PET-MAD quenched and r²SCAN relaxed. They are from PBE0 with 1/ε∞ of exact exchange, in one snapshot of PET-MAD's zero-point and 300 K vibrations. The sheet is cut from the 2H crystal, as r²SCAN+rVV10 relaxes that. Its edges are the free sheet's in HSE06, each moved as spin–orbit coupling moves r²SCAN's. The code is our DFT code, but for the crystal, the spin–orbit shifts and the glass's ε∞, which are VASP's. The optical permittivity is from r²SCAN in VASP.", "check_against_measurements": {"summary": "This method failed its check, against 20 barriers for holes by photoemission on MoS₂ and WS₂ of one or more layers. A change of insulator was 1.31 eV off (root mean square), where 0.5 was allowed and predicting no change gives 1.28. The values were 1.0 eV off, and the worst, one each of TiO₂ and ZnO, 2.5 eV. Three changes of channel on silica were 0.95 eV off, against 0.57. Six conduction edges by internal photoemission were from 0.4 eV too low to 1.4 eV too high. These figures are from before hydrogen was tethered to the anions in the melt. The channel's gap, which the barrier for electrons subtracts, is unchecked, as are the density, the permittivity and the bonds.", "properties": {}}, "caveats": ["The barriers rest on the dipoles of the film's faces, which the potential and the assumed amount of hydrogen set, and the standard errors leave that out. The potential feels no long-range field, and nothing keeps a film unpolarised. So a stack's barriers are for the film's middle, between faces whose own can differ by 2 eV. An insulator that is grown on a sheet may meet it quite differently, and its screening of the sheet's gap isn't included.", "A stack has a gap if r²SCAN gives it over 0.3 eV at its one k-point. The others are averaged in, and the mean is unsound if they are the majority.", "By our own rule, a cell is partly crystallised if its cations' strongest Bragg peak is over half a perfect crystal's. Glassy ones have 0.15 to 0.4 of it, and some lie between.", "The hybrid's gaps of these glasses can miss those of real films by about 2 eV either way. Silica's is 9.9 eV against a measured 8.9 (Afanas'ev and Stesmans, 2000).", "The quick quench leaves defects in some films, such as molecules of water, or silicon with under four anions."], "percent_of_stacks_with_a_gap": 100.0, "channel_gap_ev": 1.799, "values": {"electron_barrier_ev": 0.66, "hole_barrier_ev": 3.221, "insulator_gap_ev": 5.679, "density_g_cm3": 6.855, "optical_permittivity": 3.909}, "standard_errors_of_sampling": {"electron_barrier_ev": 0.094, "hole_barrier_ev": 0.101, "insulator_gap_ev": 0.109, "density_g_cm3": 0.17, "optical_permittivity": 0.118}, "standard_deviation_between_stacks_ev": 0.315, "with_the_glass_edges_from": {"r2scan": {"electron_barrier_ev": -0.062, "hole_barrier_ev": 2.276}, "hse06": {"electron_barrier_ev": 0.317, "hole_barrier_ev": 2.953}, "dielectric_dependent_pbe0_at_rest": {"electron_barrier_ev": 0.702, "hole_barrier_ev": 3.38}}, "partly_crystallised_but_counted_with_the_rest": {"stacks": "0 of 16", "cells_of_the_glass": "0 of 6"}, "estimate_for_four_sheets": {"how": "No such stack was calculated. Four free sheets' edges are placed by the potentials at their outermost sheet's atoms, in the monolayer's line-up. They are from a 6×6 k-mesh, which can widen the gap by about 0.1 eV.", "electron_barrier_ev": 0.699, "hole_barrier_ev": 3.442, "channel_gap_ev": 1.539}, "definitions": "The barrier for holes is the channel's valence edge less the insulator's, and that for electrons is the insulator's conduction edge less the channel's. By our own rule, the glass's valence edge passes over one filled level for every 20 anions, which in oxides usually puts it 0.2 to 0.7 eV under the highest, and with nitrogen can put it further. Its conduction edge passes over up to as many empty levels that are spread over fewer than ten atoms.", "run_times": ["r²SCAN and HSE06 on the channel in our DFT code, 2 runs (3 to 12 atoms): 10 to 58 s each on 16 vCPUs (AMD EPYC).", "melt, quench and vibrations of the glass with PET-MAD, 6 runs (98 atoms): 900 to 1,981 s each on 4 vCPUs (AMD EPYC, Intel Xeon).", "r²SCAN relaxation of the glass in our DFT code, 6 runs (98 atoms): 135 to 507 s each on 16 vCPUs (AMD EPYC, Intel Xeon).", "levels of the glass in our DFT code, once with HSE06 and twice with dielectric-dependent PBE0, 6 runs (98 atoms): 205 to 414 s each on 16 vCPUs (AMD EPYC).", "melt and quench of the film with PET-MAD, 16 runs (131 atoms): 1,099 to 2,170 s each on 4 vCPUs (AMD EPYC, Intel Xeon).", "relaxation of the sheet on the film with PET-MAD and D3, 16 runs (167 atoms): 329 to 909 s each on 4 vCPUs (AMD EPYC, Intel Xeon).", "r²SCAN+rVV10 relaxation of the stack in our DFT code, 16 runs (167 atoms): 90 to 178 s each on 16 vCPUs (AMD EPYC)."]}